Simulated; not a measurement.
{"formula": "Y3Cu2Al9", "space_group": "Immm", "property": "relaxed structure and formation energy", "method": {"name": "r²SCAN", "program": "dft", "known_error": "On alloys and other crystals with few anions or none in our tests, it missed measured formation enthalpies by 0.05 eV per atom and volumes by 1.5% on average. Its competing phases and elements may have used any of our builds. Put on one zero, their energies agreed within 0.13 meV per atom in nine of ten, but about one magnetic run in fifty ended in another state."}, "notes": ["A learned potential took the relaxation's first steps, and DFT finished it. No distortion of lower symmetry was looked for, except any that an order of spins or orbitals brings, so the crystal may be unstable against one.", "The hull is built from a list of measured and predicted phases of these elements, in the same method. Most of those were relaxed by a learned potential and then loosely by DFT, which in a few left the potential's cell as it was.", "In our tests the cohesive energies of 22 transition metals missed by 0.4 eV per atom on average, and a compound carries its elements' errors in proportion.", "The states at the Fermi level are averaged over about 0.1 eV.", "A label such as Y1 counts that element's sites, in the structure's order.", "The formation energy is relative to hcp Y (ferromagnetic in r²SCAN, unlike the real metal; the moments lower that metal by about 40 meV per Y atom), fcc Cu and fcc Al.", "Our list of phases has no other structure of this formula, so none was compared."], "values": {"formation_energy_eV_per_atom": -0.455, "energy_above_hull_meV_per_atom": 26, "cohesive_energy_eV_per_atom": 4.2, "band_gap_eV": 0.0, "states_at_fermi_level_per_eV_per_atom": 0.26, "unenhanced_sommerfeld_coefficient_mJ_per_K2_per_mol_of_atoms": 0.61, "density_g_per_cm3": 4.13, "volume_Å3_per_atom": 18.3, "magnetic_order": "none", "dimensions_of_bonding": 3, "is_polar": false, "nearest_neighbours_Å": {"Cu–Al": 2.48, "Al–Al": 2.62, "Y–Cu": 3.09, "Y–Al": 3.1}, "neighbours": {"Y1": "12 Al (8 at 3.15 and 4 at 3.18 Å), 4 Cu at 3.58 Å and 2 Y at 3.79 Å", "Y2": "2 Cu at 3.09 Å, 14 Al (10 at 3.10 to 3.14 and 4 at 3.60 to 3.69 Å) and 1 Y at 3.79 Å", "Cu": "8 Al (2 at 2.48, 4 at 2.61 and 2 at 2.99 Å) and 2 Y at 3.09 Å", "Al1": "4 Al at 2.67 Å, 4 Cu at 2.99 Å and 4 Y at 3.10 Å", "Al2": "2 Cu at 2.61 Å, 5 Al at 2.62 to 3.04 Å and 4 Y (2 at 3.14, 1 at 3.18 and 1 at 3.60 Å)", "Al3": "1 Cu at 2.48 Å, 4 Al (3 at 2.62 and 1 at 2.76 Å) and 4 Y (2 at 3.11 and 2 at 3.15 Å)"}, "lowest_mixture_of_other_formulas": [{"formula": "YCuAl3", "space_group": "I4mm", "share_of_atoms": 0.714, "formation_energy_eV_per_atom": -0.487, "structure_is_by_analogy": true}, {"formula": "YAl3", "space_group": "P6_3/mmc", "share_of_atoms": 0.286, "formation_energy_eV_per_atom": -0.468, "structure_is_from": "the Materials Project"}], "energy_above_that_mixture_meV_per_atom": 26}, "structure": {"cell": {"a": 4.239, "b": 9.979, "c": 12.114}, "sites": [["Y", "2a", 0, 0, 0], ["Y", "4i", 0, 0, 0.3131], ["Cu", "4h", 0, 0.2114, 0.5], ["Al", "2d", 0.5, 0, 0.5], ["Al", "8l", 0, 0.2795, 0.1255], ["Al", "8l", 0, 0.3687, 0.341]], "relaxed_in": "r²SCAN", "before_relaxation": {"source": "a calculated one from the Alexandria database", "space_group": "Immm", "cell": {"a": 4.253, "b": 10.047, "c": 12.162}, "sites": [["Y", "2a", 0, 0, 0], ["Y", "4i", 0, 0, 0.3131], ["Cu", "4h", 0, 0.2107, 0.5], ["Al", "2d", 0.5, 0, 0.5], ["Al", "8l", 0, 0.2795, 0.1268], ["Al", "8l", 0, 0.3695, 0.3411]]}}, "notes_on_the_results": {"notes": ["The relaxed crystal is itself among the listed phases, one from Alexandria.", "No lower state came from starting with parallel or opposed spins.", "Its electrons could fill whole bands, but these overlap the next by at least 1.75 eV."]}, "run_times": {"relaxation_and_ground_state": ["The learned potential PET-MAD, first guess at the structure, which DFT may not use (14 atoms): 10 s on 4 vCPUs (AMD EPYC).", "r²SCAN single point (14 atoms, 40 k-points, spin-polarised): 15 s on 4 vCPUs (AMD EPYC).", "r²SCAN relaxation (14 atoms, 135 k-points, 5 steps): 10 s on 16 vCPUs (AMD EPYC).", "r²SCAN single point, 10 runs: from 6 s (14 atoms, 135 k-points, spin-polarised, light settings) to 22 s (28 atoms, 90 k-points, spin-polarised, light settings) on 16 vCPUs (AMD EPYC), summing to 2.1 min.", "r²SCAN single point, 3 runs (14 atoms, light settings): from 9 s (144 k-points) to 12 s (180 k-points) on 4 vCPUs (AMD EPYC), summing to 32 s.", "r²SCAN single point with band energies (14 atoms, 192 k-points, bands at 166 k-points): 11 s on 16 vCPUs (AMD EPYC).", "Together these used 44 vCPU-minutes."]}}